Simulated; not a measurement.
{"formula": "TiNb(PO4)3", "space_group": "R3c", "property": "lattice thermal conductivity", "of": {"temperature_K": 600}, "method": {"name": "the phonons' Boltzmann equation with three-phonon, four-phonon and isotope scattering, and wave-like tunnelling between branches, on forces from r²SCAN", "program": "The DFT code, phono3py 4.13 and FourPhonon 1.3, with our own scripts for the force constants", "known_error": "In our tests near 300 K, some in PBEsol, crystals that were too anharmonic for this method or had imaginary modes came out at 0.3 to 4 times the measured value."}, "notes": ["The crystal is taken as perfectly ordered, and any mixing of its elements on one kind of site, as in a solid solution, would usually lower the conductivity, and greatly if their masses differ widely.", "An element's sites are numbered in the order in which the structure lists them.", "Wavevectors q are in the reciprocal axes of the conventional cell.", "The remaining notes are on the crystal's structure and ground state.", "In a wide-gap oxide of Ti, V, Nb, Ta, Mo or W, the gap in r²SCAN is typically 0 to 15% below the measured edge of absorption, by our tests."], "caution": "Some of these results are doubtful; see the notes after them.", "structure": {"cell": {"a": 8.625, "c": 22.028}, "sites": [["Ti", "6a", 0, 0, 0.0001], ["Nb", "6a", 0, 0, 0.2186], ["P", "18b", 0.0078, 0.2852, 0.1079], ["O", "18b", 0.0283, 0.2015, 0.7666], ["O", "18b", 0.0336, 0.1981, 0.0522], ["O", "18b", 0.1647, 0.4705, 0.8313], ["O", "18b", 0.1697, 0.4694, 0.1175]], "relaxed_in": "r²SCAN", "starting_structure": "a calculated one from the Materials Project"}, "values": {"conductivity_W_per_m_K": null}, "ground_state": {"method": "r²SCAN", "program": "dft", "energy_above_hull_meV_per_atom": 0, "magnetic_order": "none"}, "notes_on_the_results": {"notes": ["The conductivity isn't settled, since the calculation gives its phonons a mean width of 16.2% of their frequencies, counting none as over 100%, which is too wide for the method, whose limit is 8%. That width may be the method's error, since the crystal has stiff bonds, with phonons up to 1273 cm⁻¹, and where such bonds swing, as in a molecular ion, this method can overstate four-phonon scattering. Without four-phonon scattering, whose calculated rates are unsure once they are so high, the mean width would be 7.0%. The fitted force constants give no imaginary phonon.", "The solution itself came to 1.36 W/(m K), as a mean over directions. That and the figures below may be far off, and count as no values. In our tests, crystals that were too anharmonic mostly came out at 0.4 to 0.9 times their measured conductivities, but CuI at 4 times. The force constants were fitted to the forces in 48 randomly displaced supercells, with Born charges found by perturbation theory with r²SCAN.", "By direction, the solution came to 1.37 W/(m K) in the plane of a and b, and 1.33 along c.", "The heat capacity is 2.55 MJ/(m³ K). In displacements as large as classical thermal motion's, the cubic forces are 19% of the harmonic ones. The strongest bonds set that figure, which says little of a loosely held atom. Over all the modes, most of which carry little heat, the phonons' widths are on average 16.2% of their frequencies, and would be 7.0% without four-phonon scattering. Four-phonon collisions make 37% of the scattering of those that carry the heat.", "Half of the heat is carried by phonons below 180 cm⁻¹, and nine tenths below 456, in a spectrum that reaches 1273 and whose widest gap runs from 660 to 925. Half is carried by free paths of over 0.35 nm, in modes that hold 9.0% of the heat capacity. Half is carried by phonons that are faster than 1.8 km/s, and half by those that live longer than 0.21 ps. These medians follow whichever modes still carry the heat, so more scattering can raise them.", "By frequency, in steps of 100 cm⁻¹ from zero, the shares of the heat are 26, 29, 19, 10, 7 and 5%, with 4% above 600. By branch, counted from the lowest at each wavevector, the first 6 carry 5, 6, 2, 2, 2 and 9%, and the other 96 together 75%.", "These are the 8 modes with the largest shares of the heat on this mesh of 225 wavevectors, each with its number of equivalent wavevectors, its frequency, speed and lifetime, and their joint share: branch 6 at q = (1/5, 0, 0), ×6, 74 cm⁻¹, 7.2 km/s, 0.18 ps, 2.4%; branch 6 at q = (0, 1/5, 1/3), ×6, 83 cm⁻¹, 6.2 km/s, 0.16 ps, 1.2%; branch 6 at q = (1/5, 0, 1/3), ×6, 72 cm⁻¹, 4.1 km/s, 0.34 ps, 1.2%; branch 1 at q = (0, 1/5, 1/3), ×6, 34 cm⁻¹, 4.0 km/s, 0.33 ps, 1.1%; branch 2 at q = (2/5, 0, 2/3), ×6, 36 cm⁻¹, 4.5 km/s, 0.28 ps, 0.7%; branch 23 at q = (1/5, 0, 0), ×6, 213 cm⁻¹, 4.0 km/s, 0.37 ps, 0.7%; branch 2 at q = (1/5, 0, 0), ×6, 39 cm⁻¹, 3.6 km/s, 0.22 ps, 0.7%; branch 11 at q = (0, 1/5, 1), ×6, 126 cm⁻¹, 3.4 km/s, 0.49 ps, 0.7%. The modes nearest Γ also stand for the longer waves that the mesh misses, so their shares, and those of the lowest frequencies, depend on the mesh. The four-phonon rates are sampled at random, so the lifetime and share of a mode that is scattered mostly that way can be far off.", "It would be 19% higher without four-phonon scattering, the same with one isotope of each element, and the same by relaxation times. Tunnelling between modes gives 85% of it, or 1.2 W/(m K), which is left out of the shares of the heat above. In grains of 100 nm, whose walls scatter every phonon, it is 1.36 W/(m K), or 100% as much. That includes 1.2 W/(m K) of tunnelling, which was calculated again with the walls' scattering added to the modes' widths. Of the heat in those grains, tunnelling aside, half is carried below 180 cm⁻¹ and nine tenths below 456, and the lowest three branches carry 12%. With tunnelling, the conductivity within such a grain is 1.37 W/(m K) along a, 1.37 along b and 1.33 along c. Tunnelling isn't calculated again for the mean values without four-phonon scattering and with one isotope of each element, but is held at 1.2 W/(m K).", "By the fitted force constants, the lowest optical mode at Γ is 31 cm⁻¹, moving the atoms mostly perpendicular to c, with 98% of its kinetic energy on O (33% on O4 and 30% on O1); and the lowest mode of the waves that double the cell, at q = (1/2, 0, 1/2), is 16 cm⁻¹, with 77% of its kinetic energy on O (22% on O2 and 21% on O3) and 15% on P. Under 40 cm⁻¹ the fit can be off by tens of cm⁻¹, and can hide a weak instability. A mode can be low because its atoms are heavy, so these shares needn't show which atom is held most loosely.", "At 600 K its phonons are strongly damped. Heat then also shifts their frequencies, which is left out, and can change the value by a third or more. The widths and the four-phonon share may be too high, and the conductivity too low, since the crystal has stiff bonds, with phonons up to 1273 cm⁻¹, and where such bonds swing, as in a molecular ion, this method can overstate four-phonon scattering.", "A separate calculation of its harmonic spectrum, by frozen waves, found no imaginary mode at its own wavevectors."]}, "run_times": {"this_property": ["Drawing of randomly displaced supercells: 3 s on 4 vCPUs (AMD EPYC).", "r²SCAN single point, 52 runs: from 9 s (102 atoms, 2 k-points) to 40 s (136 atoms, 2×2×2 k-mesh) on 16 vCPUs (AMD EPYC), summing to 17 min.", "r²SCAN DFPT permittivity and Born charges with their ground state (34 atoms, 25 k-points, further k-points of its own for the field's response): 22 s on 16 vCPUs (AMD EPYC).", "phono3py and FourPhonon, phonon Boltzmann transport with three-phonon scattering and randomly sampled four-phonon processes, after a fit of force constants to given forces (34 atoms, 225 three-phonon q-points): 9.3 min on 16 vCPUs (AMD EPYC).", "Together these used 7.0 vCPU-hours."]}}